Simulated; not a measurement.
{"formula": "Ag2Mo3OSe6", "space_group": "P-62m", "property": "lattice thermal conductivity", "of": {"temperature_K": 300}, "method": {"name": "harmonic phonons by finite displacements in r²SCAN", "program": "Our DFT code for the forces and phonopy 4.13 for the interpolation, with our own scripts for the force constants and sums", "known_error": "In our tests of r²SCAN, 11 of 136 crystals with a measured structure had an imaginary mode, and in 7 crystals whose lowest mode was at 20i to 73i cm⁻¹, VASP's lay within 9 cm⁻¹ of it."}, "notes": ["Its magnetic state has less symmetry than its space group, as has any distortion that comes with it, which can split modes, and where it makes two kinds of one named point, the softer is listed.", "The electrons are smeared by 0.15 eV, which weakens any anomaly that comes from the Fermi surface.", "The k-points can move a metal's low modes far: in our tests a denser mesh raised one by half in one metal, and made a large imaginary one real in another.", "The spectrum is that of this magnetic state, and weak moments that the real metal lacks could hide an instability.", "The remaining notes are on the crystal's structure and ground state.", "r²SCAN can give a metal moments that are too large, or that the real one lacks, and can choose the wrong order."], "caution": "Some of these results are doubtful; see the notes after them.", "structure": {"cell": {"a": 5.744, "c": 8.211}, "sites": [["Ag", "2c", "1/3", "2/3", 0], ["Mo", "3g", 0.3039, 0, 0.5], ["O", "1a", 0, 0, 0], ["Se", "2e", 0, 0, 0.2783], ["Se", "4h", "1/3", "2/3", 0.3074]], "relaxed_in": "r²SCAN", "starting_structure": "a calculated one, made by putting other elements into a structure from the Materials Project or the Crystallography Open Database and relaxing it with the learned potential PET-OMat"}, "values": {"conductivity_W_per_m_K": null}, "ground_state": {"method": "r²SCAN", "program": "our DFT code", "energy_above_hull_meV_per_atom": 470, "magnetic_order": "antiferromagnetic", "kind_of_order_is_decided_in_this_method": false}, "notes_on_the_results": {"notes": ["Those differ slightly, which adds to the error of any difference between the runs, and can by itself fail a check.", "No conductivity was calculated, since the Boltzmann equation needs every phonon to be real.", "The imaginary modes weren't calculated again with more k-points, although too few can make one where the bands are steep.", "There are imaginary modes at 6 of the 6 wavevectors that were calculated. The lowest calculated mode is 318i cm⁻¹ at Γ. It has 93% of its kinetic energy on O, and moves the atoms mostly along c. O moves furthest. So in r²SCAN the crystal would distort at 0 K, but that functional can invent such a mode in a magnetic metal. In our test it gave a stable ferromagnet (hcp Co) a mode of about 250i cm⁻¹ in two codes, where PBEsol has a real one at 266 cm⁻¹. But 14% of the modes in its spectrum are imaginary, against 1% in that test.", "The remaining notes are on the crystal's structure and ground state.", "The magnetic order is undecided, since the lowest states are too close to rank with confidence."]}, "run_times": {"this_property": ["Our DFT code, r²SCAN single point, 34 runs (24 atoms, 192 k-points, spin-polarised): 58 s to 6.1 min each on 16 vCPUs, summing to 85 min.", "Our DFT code, r²SCAN single point, 59 runs (48 atoms, 96 k-points, spin-polarised): 22 to 88 min each on 16 vCPUs, summing to 45 h.", "phonopy, phonon spectrum and thermal properties from given force constants (12 atoms): 2 s on 4 vCPUs (AMD EPYC).", "phonopy, phonon density of states from given force constants (12 atoms): 2 s on 4 vCPUs (AMD EPYC).", "Together these used 735 vCPU-hours."]}}